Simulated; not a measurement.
{"formula": "YRh2Ga2", "space_group": "P4/nmm", "property": "plasma frequency and Fermi velocity", "method": {"name": "r²SCAN", "program": "The DFT code and BoltzTraP2 26.3.1", "known_error": "In our tests on 28 metals, its plasma frequencies missed the measured ones by 13% in the median and were mostly too high, most of all in the magnets Fe and FeSn, at 1.7 and 2.6 times the measured."}, "notes": ["BoltzTraP2 interpolated the bands from 288 irreducible k-points. The sums over the Fermi surface are at 300 K, without spin–orbit coupling. The plasma frequency is Drude's, unscreened. All electrons are taken to have one mean free path λ, which isn't calculated. Correlations that make electrons heavier are left out."], "caution": "The crystal's structure or ground state is in some doubt; see the notes after the results.", "values": {"plasma_frequency_eV": 4.32, "rms_fermi_velocity_1e5_m_per_s": 5.26, "resistivity_times_mean_free_path_1e-16_ohm_m2": 14.5, "lowest_plasma_frequency_eV": 3.44, "highest_plasma_frequency_eV": 4.69, "resistivity_times_mean_free_path_along_best_axis_1e-16_ohm_m2": 12.3, "resistivity_times_mean_free_path_along_worst_axis_1e-16_ohm_m2": 22.6}, "structure": {"origin_choice": 2, "cell": {"a": 4.242, "c": 9.86}, "sites": [["Y", "2c", 0.25, 0.25, 0.2365], ["Rh", "2a", 0.75, 0.25, 0], ["Rh", "2c", 0.25, 0.25, 0.6283], ["Ga", "2b", 0.75, 0.25, 0.5], ["Ga", "2c", 0.25, 0.25, 0.874]], "relaxed_in": "r²SCAN", "starting_structure": "a calculated one from the Open Quantum Materials Database"}, "ground_state": {"method": "r²SCAN", "program": "dft", "energy_above_hull_meV_per_atom": 10, "magnetic_order": "none"}, "notes_on_the_results": {"notes": ["The plasma frequency is 4.69 eV in the ab plane and 3.44 along c, with a root mean square of 4.32. On their own k-mesh, these sums have 0.46 states per eV and atom at the Fermi level.", "The resistivity times λ is 12.3 × 10⁻¹⁶ Ω m² in the ab plane and 22.6 along c, with a harmonic mean of 14.5.", "The remaining notes are on the crystal's structure and ground state.", "Another structure of this formula, one from Alexandria in space group I4/mmm, lies 7 meV per atom below the crystal."]}, "run_times": {"this_property": ["r²SCAN single point with band energies (10 atoms, 256 k-points, bands at 50 k-points): 8 s on 4 vCPUs (AMD EPYC).", "r²SCAN single point with band energies, 4 runs (10 atoms, 256 k-points): from 8 s (bands at 126 k-points) to 15 s (bands at 320 k-points) on 16 vCPUs, summing to 47 s.", "BoltzTraP2, band interpolation and Boltzmann transport, 3 runs (10 atoms, 10 bands): from 6 s (126 irreducible k-points) to 9 s (288 irreducible k-points) on 4 vCPUs (AMD EPYC), summing to 22 s.", "Together these used 15 vCPU-minutes."]}}